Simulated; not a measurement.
{"formula": "(H3O)LiSO4", "space_group": "Pna2_1", "property": "point defect", "of": {"defect": "O vacancy", "site": ["O", "4a", 0.0133, 0.2995, 0.4678]}, "method": {"name": "HSE06 supercell at one k-point, with the atoms held where r²SCAN left them after a search in PBEsol, and corrected for its size", "program": "VASP 6.6.1, with our DFT code for the band gap and the permittivities, and pydefect 0.10.1 for the correction", "known_error": "Seven anion vacancies' levels were 0.5 eV from measured ones on average."}, "notes": ["Charges from +2 to 0 were calculated, in a supercell of 80 atoms whose images lie 10.1 Å apart. There, at one mean-value k-point, away from Γ, VASP relaxed ten defect structures with PBEsol, and then, with r²SCAN, the best at each charge that the defect held. A relaxation stops, often at its first step in the second functional, once it is predicted to gain under 4 meV more in the first or 8 meV in the second, and that gain is counted. One that runs out of steps may have up to 50 meV left. The size correction (after Kumagai and Oba) uses a static permittivity of 5.0 to 6.6 by axis. Of three sites it is on the one that is lowest at a charge of +2, by 2.08 and 2.16 eV in PBEsol. Its other charges were started only there, and on another site its levels may differ. Of the five sites that O has, only three were calculated.", "Only the nearest neighbours are listed, so longer bonds may be left out.", "The remaining notes are on the crystal's structure and ground state.", "The gap in r²SCAN is typically 20 to 30% too narrow, by our tests."], "caution": "Some of these results are doubtful; see the notes after them.", "values": {"host_band_gap_eV": 7.69, "stable_charges": [2, 0], "further_charges_may_be_stable": true, "transition_levels": [{"charges": "+2/0", "above_valence_band_eV": 2.97, "below_conduction_band_eV": 4.72}]}, "structure": {"cell": {"a": 8.425, "b": 8.345, "c": 5.622}, "sites": [["Li", "4a", 0.1989, 0.0825, 0], ["H", "4a", 0.01, 0.1793, 0.4846], ["H", "4a", 0.0926, 0.6471, 0.923], ["H", "4a", 0.1003, 0.3388, 0.3594], ["S", "4a", 0.1891, 0.9361, 0.5024], ["O", "4a", 0.0133, 0.2995, 0.4678], ["O", "4a", 0.0221, 0.9887, 0.5301], ["O", "4a", 0.1984, 0.7753, 0.4032], ["O", "4a", 0.2319, 0.554, 0.8396], ["O", "4a", 0.2322, 0.4427, 0.2392]], "relaxed_in": "r²SCAN", "starting_structure": "a calculated one from the Materials Cloud three-dimensional crystals database, as copied in the data set Massive Atomic Diversity"}, "ground_state": {"method": "r²SCAN", "program": "our DFT code", "energy_above_hull_meV_per_atom": 10, "magnetic_order": "none"}, "notes_on_the_results": {"notes": ["VASP then ran HSE06 on three of the defect's structures and on the perfect cell, with the atoms held. Those are the states that were stable in r²SCAN or might become so, and the hybrid hasn't tested any other charge. The valence-band top is the perfect cell's highest level, moved by r²SCAN's step from its k-point to the true top, and the gap of 7.7 eV is HSE06's by our DFT code.", "As the Fermi level rises through the gap, the defect's charge goes from +2 to 0. (+2/0) lies 2.97 eV above the valence-band top and 4.72 eV below the conduction-band bottom. It takes more than one electron at once (negative U), and there the charge +1 lies 1.91 eV higher. No negative state was found to be stable in the gap.", "Counting from the valence-band top, the study from r²SCAN's energies, in the same gap, has (+2/0) at 2.84 eV.", "At a charge of +2, one H atom nearby moves 1.9 Å away from the site, and then has 1 O at 1.05 Å, while 2 other H atoms move 1.3 to 1.4 Å away from the site. At a charge of 0, its 3 nearest H (at first 1.01 Å away) move by up to 0.4 Å outwards and 0.8 Å inwards.", "No run was made at a negative charge, since the search stops where PBEsol shows no level of the defect's own for more electrons, so such a state isn't ruled out.", "HSE06 often makes so wide a gap too narrow, by a few tenths of an eV or, in the widest, by over 2 eV, so levels may lie further from one edge or both than is given, and one just inside the true gap may be missed."]}, "run_times": {"this_property": ["Our DFT code, r²SCAN single point, 2 runs (40 atoms): 11 s (24 k-points) and 45 s (120 k-points) on 4 vCPUs (Intel Xeon 6975P-C).", "Our DFT code, HSE06 single point (40 atoms, 16 k-points): 60 s on 16 vCPUs (AMD EPYC).", "Our DFT code, r²SCAN single point with band energies (40 atoms, 54 k-points, bands at 4 k-points): 14 s on 16 vCPUs (AMD EPYC).", "Our DFT code, r²SCAN DFPT Γ-point phonons, permittivity and Born charges with their ground state (40 atoms, 24 k-points, further k-points of its own for the field's response): 3.0 min on 4 vCPUs (AMD EPYC 9R45).", "pydefect, finite-size charge corrections, 10 runs: 2 to 3 s each on 4 vCPUs, summing to 23 s.", "Its runs, timed or not, include those on the perfect crystal, and the semilocal search for the defect's structures."]}}